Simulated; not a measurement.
{"formula": "CrRh4Zn3", "space_group": "P4/mmm", "property": "electric field gradients and quadrupole couplings", "method": {"name": "r²SCAN", "program": "dft", "known_error": "In our tests on 74 crystals, none a known magnet or with a U, 83 quadrupole couplings lay typically 10% from the measured ones, but small ones can be far off, and in four salts with nearly degenerate d orbitals Fe's Mössbauer splittings were mostly 1.6 to 3 times too large."}, "notes": ["The gradients are for atoms at rest. Vzz is the tensor's principal value of largest size. A coupling is the size of eQVzz/h, for the isotope's tabulated quadrupole moment Q (Stone, IAEA, INDC(NDS)-0833, 2021). A site's number counts its element's sites in the structure's order.", "The gradients are those of the magnetic state, whose order, uneven filling of the orbitals or slight distortion can give a site a gradient or an asymmetry that the structure's symmetry forbids. Where it makes a site's atoms differ, the largest is given. An NQR line leaves out the hyperfine field of that order, which would split it.", "The remaining notes are on the crystal's structure and ground state.", "r²SCAN can give a metal moments that are too large, or that the real one lacks, and can choose the wrong order."], "caution": "Some of these results are doubtful; see the notes after them.", "structure": {"cell": {"a": 4.215, "c": 5.998}, "sites": [["Cr", "1a", 0, 0, 0], ["Rh", "4i", 0, 0.5, 0.2488], ["Zn", "1b", 0, 0, 0.5], ["Zn", "1c", 0.5, 0.5, 0], ["Zn", "1d", 0.5, 0.5, 0.5]], "relaxed_in": "r²SCAN", "starting_structure": "a guess, made by putting other elements into another crystal's structure, and relaxing or resizing it with learned potentials"}, "values": {"sites": {"Cr": {"Vzz_1e21_V_per_m2": 0.14, "asymmetry": 0.0, "isotope": "53Cr", "quadrupole_coupling_size_MHz": 0.493, "highest_NQR_line_MHz": 0.246}, "Rh": {"Vzz_1e21_V_per_m2": 2.84, "asymmetry": 0.72}, "Zn1": {"Vzz_1e21_V_per_m2": 0.36, "asymmetry": 0.0, "Vzz_axis": "along c", "isotope": "67Zn", "quadrupole_coupling_size_MHz": 1.07, "highest_NQR_line_MHz": 0.321}, "Zn2": {"Vzz_1e21_V_per_m2": 0.25, "asymmetry": 0.0, "Vzz_axis": "along c", "isotope": "67Zn", "quadrupole_coupling_size_MHz": 0.743, "highest_NQR_line_MHz": 0.223}, "Zn3": {"Vzz_1e21_V_per_m2": 0.2, "asymmetry": 0.0, "Vzz_axis": "along c", "isotope": "67Zn", "quadrupole_coupling_size_MHz": 0.587, "highest_NQR_line_MHz": 0.176}}}, "ground_state": {"method": "r²SCAN", "program": "dft", "energy_above_hull_meV_per_atom": 0, "magnetic_order": "antiferromagnetic"}, "notes_on_the_results": {"notes": ["At Zn1, a coarser mesh of k-points changes the gradient by 10%.", "At Cr and Rh, a coarser mesh of k-points may change the gradient by up to a quarter, or by 0.04 × 10²¹ V/m² where it is small."]}, "run_times": {"this_property": ["r²SCAN single point with electric field gradients, 2 runs (16 atoms, spin-polarised): 33 s (432 k-points) and 45 s (864 k-points) on 16 vCPUs (AMD EPYC)."]}}